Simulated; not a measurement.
{"formula": "Na2Pd3Si", "space_group": "R-3m", "property": "optical response and colour of a metal", "method": {"name": "r²SCAN", "program": "dft", "known_error": "In our tests on 21 metals, its reflectance near 633 nm missed the measured one by 4 percentage points in the median, but by 19 to 28 in copper, TiN and AuAl₂, and in an earlier test by 38 in VN."}, "notes": ["The spectrum is that of independent particles, without local fields or spin–orbit coupling. The free electrons' damping isn't calculated, but taken as 0.1 eV. The transitions between bands are smeared by 0.1 eV, and their lifetimes, which would smooth peaks and dips, are left out.", "A reflectance is a flat surface's at normal incidence, and the colour is that of its mirror reflection in daylight. They and ε are means over polarisations. The film is free-standing and has that mean ε, and the sunlight is AM1.5G. The sphere is far smaller than the wavelength, and a value for a range is a mean over photon energy.", "The lowest plasmon is taken as the first energy at which ε₁ rises through zero with an ε₂ under 2, or under 5 if that zero is sharp. The strongest peak of energy loss can lie far higher. Over 8 eV ε₁ often grazes zero, so the plasmon can be many eV wide, and another zero could have counted. Its energy hasn't been tested against measurement."], "values": {"unscreened_plasma_energy_of_free_electrons_eV": 4.8, "least_unscreened_plasma_energy_over_polarisations_eV": 4.09, "polarisation_of_plasmon_and_onset": "along c", "lowest_plasmon_eV": 8.09, "interband_onset_eV": null, "reflectance_percent": {"450 nm": 45, "550 nm": 51, "633 nm": 48, "650 nm": 48}, "permittivity_at_633_nm": {"ε1": 0.63, "ε2": 15}, "interband_ε2": {"0.5 eV": 22, "0.75 eV": 21, "1 eV": 14, "1.25 eV": 12, "1.5 eV": 14, "2 eV": 14, "3 eV": 11, "5 eV": 4.1}, "colour_CIELAB": {"L*": 76, "a*": -3, "b*": 4, "C*": 5}, "sunlight_absorbed_by_an_opaque_piece_percent": 45, "daylight_through_a_10_nm_film_percent": 31, "width_of_hyperbolic_range_eV": 0.0, "absorption_of_a_small_sphere_in_water_um2_per_um3": {"400 to 700 nm": 21, "700 to 1350 nm": 9.0}, "mean_interband_ε2_from_800_to_2500_nm": 16}, "structure": {"cell": {"a": 5.539, "c": 11.37}, "sites": [["Na", "6c", 0, 0, 0.3785], ["Pd", "9d", 0.5, 0, 0.5], ["Si", "3a", 0, 0, 0]], "relaxed_in": "r²SCAN", "starting_structure": "a calculated one from the Open Quantum Materials Database"}, "ground_state": {"method": "r²SCAN", "program": "dft", "energy_above_hull_meV_per_atom": 0, "magnetic_order": "none"}, "notes_on_the_results": {"notes": ["The free electrons' plasma energy is 4.80 eV (4.1 across c and 6.0 along c). The plasmon is given for light polarised along c, where the crystal conducts best. That polarisation's ε₁ first rises through zero at 1.65 eV, but with an ε₂ of 10 that is too damped to count as a plasmon. The lowest zero that is sharp, or has little loss, is the plasmon at 8.09 eV.", "Up to 8 eV, the mean ε₂ of the transitions between bands has a local peak of 15 at 2.1 eV. For light polarised along c, the ε₂ of the transitions between bands is already over 1 at 0.3 eV, the lowest energy that is looked at, so no onset is given. A clear window, in which it stays under 1 just above the plasmon, is looked for only where the plasmon lies under 5 eV.", "At 633 nm, by axis, ε is −1.2 + 14i across c and 4.2 + 16i along c. Depending on the polarisation, it reflects 49% across c and 46% along c, a contrast of 3 points.", "The absorption of a small sphere of it in water has no strong, clear peak between 0.5 and 5 eV, but rises to 98 μm² per μm³ by 5 eV. The sphere's plasmon needs ε₁ near −3.5 and a small ε₂.", "From 6.71 eV to 8 eV, the highest that is looked at, ε₁ is negative for one polarisation and positive for another, and that is the widest of several such stretches. But to count as hyperbolic it has to be larger in size than ε₂ in both, and no such range is 0.05 eV wide. Within that stretch it comes nearest at 7.76 eV, where ε is 0.54 + 2.3i across c and −0.41 + 2.0i along c."]}, "run_times": {"this_property": ["r²SCAN single point with independent-particle optics (6 atoms, 676 k-points, 338-point k-mesh for the optics, 85 bands, k·p interpolation between the k-points): 48 s on 4 vCPUs (Intel Xeon)."]}}